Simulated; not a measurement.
{"formula": "C26H32N4O8Zn", "space_group": "P-1", "property": "effective masses", "method": {"name": "r²SCAN+rVV10 without spin–orbit coupling or phonons, as the bare bands' conductivity masses, averaged over each edge's carriers at 300 K", "program": "The DFT code and BoltzTraP2 26.3.1"}, "notes": ["A carrier's mass is the harmonic mean over directions.", "The distance to the next band is the least at one k-point, among the states within 0.1 eV of the edge.", "A density-of-states mass gives the effective density of states at 300 K, and can lie under the conductivity mass where a band isn't parabolic.", "Values are capped at 50 mₑ. A heavier mass is only rough, and the interpolation's noise can make it far too light.", "Coordinates of k are in the reciprocal axes of the conventional cell.", "The remaining notes are on the crystal's structure and ground state.", "The gap in r²SCAN+rVV10 is typically 20 to 30% too narrow, by our tests."], "caution": "Some of these results are doubtful; see the notes after them.", "values": {"electron_mass_mₑ": 4.3, "electron_masses_by_direction_mₑ": {"at 19° from [110]": 1.9, "at 15° from [1−10]": 6.3, "normal to the ab plane": "over 50"}, "electron_density_of_states_mass_mₑ": 5.5, "effective_density_of_conduction_states_at_300_K_per_cm3": 3.3e+20, "conduction_bottom_at": "zone-boundary point k = (0.5, 0.5, 0.5)", "distance_to_the_next_conduction_band_eV": 0.12, "hole_mass_mₑ": 21, "hole_masses_by_direction_mₑ": {"along b": 7.3, "at 14° from a": "over 50", "at 5° from the normal to the ab plane": "over 50"}, "hole_density_of_states_mass_mₑ": 12, "effective_density_of_valence_states_at_300_K_per_cm3": 1.1e+21, "valence_top_at": "zone-boundary point k = (0.5, 0, 0.5)", "distance_to_the_next_valence_band_eV": 0.9}, "structure": {"cell": {"a": 8.346, "b": 8.918, "c": 9.899, "alpha": 67.62, "beta": 64.34, "gamma": 77.55}, "sites": [["N", "2i", 0.1267, 0.1559, 0.0273], ["N", "2i", 0.2562, 0.9481, 0.8419], ["H", "2i", 0.0164, 0.3804, 0.9312], ["H", "2i", 0.1029, 0.3761, 0.0679], ["H", "2i", 0.093, 0.4817, 0.3025], ["H", "2i", 0.1484, 0.8007, 0.7117], ["H", "2i", 0.1405, 0.085, 0.1318], ["H", "2i", 0.1417, 0.0734, 0.3505], ["H", "2i", 0.2114, 0.6004, 0.8026], ["H", "2i", 0.2646, 0.0114, 0.7287], ["H", "2i", 0.285, 0.2619, 0.7899], ["H", "2i", 0.2832, 0.7065, 0.9773], ["H", "2i", 0.349, 0.7527, 0.4164], ["H", "2i", 0.3938, 0.2283, 0.9187], ["H", "2i", 0.4266, 0.7536, 0.7744], ["H", "2i", 0.391, 0.9265, 0.9834], ["H", "2i", 0.4668, 0.2355, 0.5158], ["H", "2i", 0.5134, 0.0231, 0.7796], ["Zn", "1a", 0, 0, 0], ["C", "2i", 0.0275, 0.3088, 0.0445], ["C", "2i", 0.1271, 0.7899, 0.2813], ["C", "2i", 0.1578, 0.7168, 0.8229], ["C", "2i", 0.1863, 0.4847, 0.3505], ["C", "2i", 0.2164, 0.6319, 0.3517], ["C", "2i", 0.2448, 0.1802, 0.4238], ["C", "2i", 0.2739, 0.3427, 0.4156], ["C", "2i", 0.2916, 0.7749, 0.8565], ["C", "2i", 0.3025, 0.1765, 0.8971], ["C", "2i", 0.3348, 0.6357, 0.4149], ["C", "2i", 0.3795, 0.0125, 0.8738], ["C", "2i", 0.3973, 0.3491, 0.4731], ["C", "2i", 0.4325, 0.496, 0.4718], ["O", "2i", 0.0449, 0.7894, 0.2008], ["O", "2i", 0.1469, 0.9134, 0.3042], ["O", "2i", 0.1521, 0.186, 0.3418], ["O", "2i", 0.3039, 0.0532, 0.4968]], "relaxed_in": "r²SCAN+rVV10", "starting_structure": "a measured one from the Crystallography Open Database"}, "ground_state": {"method": "r²SCAN+rVV10", "program": "dft", "energy_above_hull_meV_per_atom": 139, "magnetic_order": "none"}, "notes_on_the_results": {"notes": ["Electrons, whose edge lies at the zone-boundary point k = (0.5, 0.5, 0.5): 1.87 mₑ at 19° from [110], 6.33 at 15° from [1−10] and 170 normal to the ab plane, with a harmonic mean of 4.30. Their density-of-states mass, with all bands and valleys, is 5.54 mₑ. At the edge's own wavevector, the next band lies 0.24 eV higher. Among the states within 0.1 eV of the edge, that vertical distance falls to about 0.12 eV.", "Holes, whose edge lies at the zone-boundary point k = (0.5, 0, 0.5): 7.28 mₑ along b, 200 at 14° from a and 700 at 5° from the normal to the ab plane, with a harmonic mean of 20.9. Their density-of-states mass, with all bands and valleys, is 12.3 mₑ. At the edge's own wavevector, the next band lies 0.94 eV lower. Among the states within 0.1 eV of the edge, that vertical distance falls to about 0.90 eV.", "The remaining notes are on the crystal's structure and ground state.", "Its volume ends 6% smaller than in the measured structure from which it began. The calculation leaves out thermal and zero-point expansion."], "on_the_method": {"known_error": "We have no test on bands as narrow as its electrons' and holes', whose masses depend strongly on the functional, and whose real carriers often hop as small polarons."}}, "run_times": {"this_property": ["r²SCAN+rVV10 single point with band energies, 5 runs (71 atoms, 18 k-points): from 25 s (bands at 51 k-points) to 73 s (bands at 320 k-points) on 16 vCPUs (AMD EPYC), summing to 4.3 min.", "BoltzTraP2, band interpolation and Boltzmann transport (71 atoms, 4 bands, 568 irreducible k-points): 4 s on 4 vCPUs (Intel Xeon).", "Together these used 69 vCPU-minutes."]}}